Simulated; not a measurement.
{"formula": "Ca3V2O3S4", "space_group": "P6_3", "property": "electric field gradients and quadrupole couplings", "method": {"name": "r²SCAN", "program": "dft", "known_error": "In our tests on 74 crystals, none a known magnet or with a U, 83 quadrupole couplings lay typically 10% from the measured ones, but small ones can be far off, and in four salts with nearly degenerate d orbitals Fe's Mössbauer splittings were mostly 1.6 to 3 times too large."}, "notes": ["The gradients are for atoms at rest. Vzz is the tensor's principal value of largest size. A coupling is the size of eQVzz/h, for the isotope's tabulated quadrupole moment Q (Stone, IAEA, INDC(NDS)-0833, 2021). A site's number counts its element's sites in the structure's order.", "The remaining notes are on the crystal's structure and ground state.", "r²SCAN can choose the wrong magnetic order, or give one to a crystal that really has none."], "caution": "The crystal's structure or ground state is in some doubt; see the notes after the results.", "structure": {"cell": {"a": 9.243, "c": 5.791}, "sites": [["Ca", "6c", 0.0582, 0.3765, 0], ["V", "2a", 0, 0, 0.2825], ["V", "2b", "1/3", "2/3", 0.6271], ["O", "6c", 0.1375, 0.5961, 0.7294], ["S", "2b", "1/3", "2/3", 0.2442], ["S", "6c", 0.0331, 0.2273, 0.5329]], "relaxed_in": "r²SCAN", "starting_structure": "a guess, made by putting other elements into another crystal's structure, and relaxing or resizing it with learned potentials"}, "values": {"sites": {"Ca": {"Vzz_1e21_V_per_m2": 2.58, "asymmetry": 0.28, "isotope": "43Ca", "quadrupole_coupling_size_MHz": 2.54, "highest_NQR_line_MHz": 0.541}, "V1": {"Vzz_1e21_V_per_m2": -3.86, "asymmetry": 0.4, "Vzz_axis": "at right angles to c", "isotope": "51V", "quadrupole_coupling_size_MHz": 4.85, "highest_NQR_line_MHz": 1.02}, "V2": {"Vzz_1e21_V_per_m2": 2.63, "asymmetry": 0.06, "Vzz_axis": "along c", "isotope": "51V", "quadrupole_coupling_size_MHz": 3.31, "highest_NQR_line_MHz": 0.709}, "O": {"Vzz_1e21_V_per_m2": -2.17, "asymmetry": 0.67, "isotope": "17O", "quadrupole_coupling_size_MHz": 1.34, "highest_NQR_line_MHz": 0.375}, "S1": {"Vzz_1e21_V_per_m2": 3.87, "asymmetry": 0.01, "isotope": "33S", "quadrupole_coupling_size_MHz": 6.5, "highest_NQR_line_MHz": 3.25}, "S2": {"Vzz_1e21_V_per_m2": -5.2, "asymmetry": 0.21, "isotope": "33S", "quadrupole_coupling_size_MHz": 8.73, "highest_NQR_line_MHz": 4.4}}}, "ground_state": {"method": "r²SCAN", "program": "dft", "energy_above_hull_meV_per_atom": 28, "magnetic_order": "ferromagnetic", "kind_of_order_is_decided_in_this_method": false}, "notes_on_the_results": {"notes": ["By Löwdin's projections, V1's d orbitals hold 3.69 electrons, and dxy + dx²−y² − (dxz + dyz)/2 − dz² is −0.28, with z along the axis of Vzz; V2's d orbitals hold 3.36 electrons, and dxy + dx²−y² − (dxz + dyz)/2 − dz² is −0.04, with z along the axis of Vzz. These counts move charge from anions to cations, so they compare only between sites with like neighbours, and to about 0.03 electron. A positive imbalance makes Vzz more positive, but uneven p orbitals, which aren't counted, often outweigh it.", "The gradients are those of the magnetic state, whose order, uneven filling of the orbitals or slight distortion can give a site a gradient or an asymmetry that the structure's symmetry forbids. Where it makes a site's atoms differ, the largest is given. Vzz runs from −5.20 to −3.04 at S2. An NQR line leaves out the hyperfine field of that order, which would split it.", "The remaining notes are on the crystal's structure and ground state.", "The magnetic order is undecided, since the lowest states are too close to rank with confidence.", "A distortion to a lower symmetry shifts atoms by up to 0.01 Å, which is averaged out in the structure that is given.", "Without a U, the gap in r²SCAN of a compound with moments on an open d shell can be several times too narrow."]}, "run_times": {"this_property": ["r²SCAN single point with electric field gradients (24 atoms, 96 k-points, spin-polarised): 88 s on 16 vCPUs (AMD EPYC).", "r²SCAN single point (24 atoms, 96 k-points, spin-polarised): 2.0 min on 16 vCPUs (AMD EPYC).", "Together these used 55 vCPU-minutes."]}}